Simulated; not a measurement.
{"formula": "TmFe2Si2", "space_group": "I4/mmm", "property": "plasma frequency and Fermi velocity", "method": {"name": "r²SCAN", "program": "Our DFT code and BoltzTraP2 26.3.1", "known_error": "In our tests on 28 metals, its plasma frequencies missed the measured ones by 13% in the median and were mostly too high, most of all in the magnets Fe and FeSn, at 1.7 and 2.6 times the measured."}, "notes": ["BoltzTraP2 interpolated the bands from 625 irreducible k-points. The sums over the Fermi surface are at 300 K, without spin–orbit coupling. The plasma frequency is Drude's, unscreened. All electrons are taken to have one mean free path λ, which isn't calculated. Correlations that make electrons heavier are left out.", "These are the figures of the magnetic order that is given, and can change much with that order.", "The remaining notes are on the crystal's structure and ground state.", "Tm is calculated as trivalent, with its 4f electrons held in the core, so their moment and levels are left out. Its PAW file is pslibrary's, regenerated with an added f projector that was set by agreement with VASP.", "r²SCAN can give a metal moments that are too large, or that the real one lacks, and can choose the wrong order."], "values": {"plasma_frequency_eV": 4.05, "rms_fermi_velocity_1e5_m_per_s": 5.79, "resistivity_times_mean_free_path_1e-16_ohm_m2": 20.1, "lowest_plasma_frequency_eV": 3.49, "highest_plasma_frequency_eV": 4.98, "resistivity_times_mean_free_path_along_best_axis_1e-16_ohm_m2": 14.8, "resistivity_times_mean_free_path_along_worst_axis_1e-16_ohm_m2": 24.5, "spin_polarisation_of_current_percent": 83}, "structure": {"cell": {"a": 3.817, "c": 10.414}, "sites": [["Tm", "2a", 0, 0, 0], ["Fe", "4d", 0, 0.5, 0.25], ["Si", "4e", 0, 0, 0.3871]], "relaxed_in": "r²SCAN", "starting_structure": "a calculated one from the Materials Project"}, "ground_state": {"method": "r²SCAN", "program": "our DFT code", "energy_above_hull_meV_per_atom": 0, "magnetic_order_without_4f_moments": "ferromagnetic"}, "notes_on_the_results": {"notes": ["The plasma frequency is 3.49 eV in the ab plane and 4.98 along c, with a root mean square of 4.05.", "The resistivity times λ is 24.5 × 10⁻¹⁶ Ω m² in the ab plane and 14.8 along c, with a harmonic mean of 20.1.", "The mean plasma frequency is 3.87 eV for the majority spin and 1.19 eV for the minority spin, which add in squares. In these sums the two spins have 0.15 and 0.13 states per eV and atom, with root-mean-square velocities of 7.60 and 2.48 × 10⁵ m/s. With one relaxation time, the current's spin polarisation is 83%, in favour of the majority spin."]}, "run_times": {"this_property": ["Our DFT code, r²SCAN single point with band energies (5 atoms, 1,125 k-points, bands at 100 k-points, spin-polarised): 18 s on 4 vCPUs (AMD EPYC).", "Our DFT code, r²SCAN single point with band energies, 4 runs (5 atoms, 1,125 k-points, spin-polarised): from 8 s (bands at 264 k-points) to 14 s (bands at 625 k-points) on 16 vCPUs (AMD EPYC), summing to 45 s.", "BoltzTraP2, band interpolation and Boltzmann transport, 3 runs (5 atoms): from 12 s (8 bands, 100 irreducible k-points) to 18 s (8 bands, 625 irreducible k-points) on 4 vCPUs (AMD EPYC), summing to 43 s.", "Together these used 16 vCPU-minutes."]}}